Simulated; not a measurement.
{"formula": "SbSe2", "space_group": "Cmcm", "property": "relaxed structure and formation energy", "method": {"name": "r²SCAN+rVV10", "program": "dft"}, "notes": ["A learned potential took the relaxation's first steps, and DFT finished it. No distortion of lower symmetry was looked for, except any that an order of spins or orbitals brings, so the crystal may be unstable against one.", "The values with spin–orbit coupling rest on a further run, with no atom moved. All the others leave it out.", "The hull is built from a list of measured and predicted phases of these elements, in the same method. Most of those were relaxed by a learned potential and then loosely by DFT, which in a few left the potential's cell as it was.", "The states at the Fermi level are averaged over about 0.1 eV.", "A label such as Se1 counts that element's sites, in the structure's order.", "The formation energy is relative to rhombohedral Sb and trigonal Se."], "values": {"formation_energy_eV_per_atom": -0.149, "energy_above_hull_meV_per_atom": 93, "cohesive_energy_eV_per_atom": 2.88, "band_gap_eV": 0.0, "states_at_fermi_level_per_eV_per_atom": 0.44, "unenhanced_sommerfeld_coefficient_mJ_per_K2_per_mol_of_atoms": 1.05, "density_g_per_cm3": 6.01, "volume_Å3_per_atom": 25.75, "magnetic_order": "none", "formation_energy_with_spin_orbit_eV_per_atom": -0.143, "band_gap_with_spin_orbit_eV": 0.0, "states_at_fermi_level_with_spin_orbit_per_eV_per_atom": 0.45, "dimensions_of_bonding": 3, "is_polar": false, "nearest_neighbours_Å": {"Sb–Se": 2.8, "Se–Se": 2.83}, "neighbours": {"Sb": "6 Se (2 at 2.80, 2 at 2.83 and 2 at 2.92 Å) [SbSe₆ octahedron, angles 85 to 95°]", "Se1": "2 Se at 2.83 Å and 2 Sb at 2.83 Å", "Se2": "4 Sb (2 at 2.80 and 2 at 2.92 Å)"}, "shortest_distances_of_other_pairs_Å": {"Sb–Sb": 3.99}, "lowest_mixture_of_other_formulas": [{"formula": "Sb2Se3", "space_group": "Pnma", "share_of_atoms": 0.833, "formation_energy_eV_per_atom": -0.289, "structure_is_from": "the Materials Project"}, {"formula": "Se", "share_of_atoms": 0.167}], "energy_above_that_mixture_meV_per_atom": 91}, "structure": {"cell": {"a": 3.987, "b": 13.931, "c": 5.563}, "sites": [["Sb", "4c", 0, 0.1622, 0.25], ["Se", "4c", 0, 0.5179, 0.25], ["Se", "4c", 0, 0.8153, 0.25]], "relaxed_in": "r²SCAN+rVV10", "before_relaxation": {"source": "a calculated one from the Alexandria database", "space_group": "Cmcm", "cell": {"a": 4.058, "b": 14.102, "c": 5.617}, "sites": [["Sb", "4c", 0, 0.1566, 0.25], ["Se", "4c", 0, 0.5109, 0.25], ["Se", "4c", 0, 0.8046, 0.25]]}}, "notes_on_the_results": {"notes": ["Through its 6 Se, Sb shares edges with 6 Sb, and corners with 2 Sb (Sb–Se–Sb 167°).", "The crystal lies 93 meV per atom above another structure of this formula, one built by analogy with a form of BiSe₂, in space group C2/m, whose strongest bonds, judged by their lengths, form layers. That structure has a formation energy of −0.242 eV per atom and 27.5 Å³ per atom, and is listed with 12 atoms in its primitive cell. On its own mesh of k-points, that structure's gap is 1.0 eV in r²SCAN+rVV10.", "No moments survive from a start with parallel spins."], "on_the_method": {"known_error": "On compounds with a large volume per atom in our tests, it missed measured formation enthalpies by 0.06 eV per atom and volumes by 1.7% on average. Its competing phases and elements may have used any of our builds. Put on one zero, their energies agreed within 0.13 meV per atom in nine of ten, but about one magnetic run in fifty ended in another state."}}, "run_times": {"relaxation_and_ground_state": ["The learned potential PET-MAD, first guess at the structure, which DFT may not use (6 atoms): 11 s on 4 vCPUs (Intel Xeon).", "r²SCAN+rVV10 single point, 4 runs (6 atoms): from 7 s (200 k-points, light settings) to 15 s (576 k-points) on 4 vCPUs (AMD EPYC), summing to 44 s.", "r²SCAN+rVV10 relaxation, 2 runs (6 atoms): 11 s (240 k-points, 9 steps) and 14 s (576 k-points, 7 steps) on 16 vCPUs (AMD EPYC).", "r²SCAN+rVV10 single point with band energies (6 atoms, 320 k-points, bands at 235 k-points): 9 s on 16 vCPUs (AMD EPYC).", "r²SCAN+rVV10 single point with density of states (6 atoms, 144 k-points, 1,152-point k-mesh for the density of states): 8 s on 16 vCPUs (AMD EPYC).", "r²SCAN+rVV10+SOC single point with density of states (6 atoms, 144 k-points, 1,152-point k-mesh for the density of states): 21 s on 16 vCPUs (AMD EPYC).", "Together these used 20 vCPU-minutes."]}}